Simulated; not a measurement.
{"formula": "Ti6FeP2", "space_group": "P-62m", "property": "magnetic ordering temperature, exchange couplings and magnons", "method": {"name": "r²SCAN linear response, with a classical Monte Carlo", "program": "The DFT code and UppASD 6.0.2"}, "notes": ["The spins are turned slightly, with all the electrons free to relax, and the energy is mapped on E = −Σ J e·e over pairs of unit vectors, so a positive J favours parallel spins.", "The response is on a k-mesh of 384 points, with 192 empty bands and a smearing of 0.1 eV.", "The model leaves out anisotropy, which can hold a collinear order against a small gain.", "The Curie–Weiss temperature is much rougher than an ordering temperature, and can have the wrong sign where couplings compete.", "A coupling's neighbours are the number of such pairs that an atom of its first site has, on average.", "An element's sites are numbered as they come in the structure.", "The remaining notes are on the crystal's structure and ground state.", "r²SCAN puts the magnetic metals Cr, Fe and Co too low in energy beside many of their compounds, so one that has been made can seem unstable, most of all where that element is among its competing phases.", "r²SCAN can give a metal moments that are too large, or that the real one lacks, and can choose the wrong order."], "caution": "Some of these results are doubtful; see the notes after them.", "values": {"neel_temperature_K": null, "mean_field_temperature_K": null, "curie_weiss_temperature_K": 161, "model_keeps_the_order": false, "magnon_bandwidth_meV": null, "mean_spins_with_what_they_induce_μB": {"Fe": 0.4}, "chief_couplings": [{"pair": "Fe–Fe", "distance_Å": 3.28, "neighbours": 2, "spins": "opposed", "J_meV": 6.7}, {"pair": "Fe–Fe", "distance_Å": 6.55, "neighbours": 2, "spins": "parallel", "J_meV": 10.8}, {"pair": "Fe–Fe", "distance_Å": 6.83, "neighbours": 2, "spins": "parallel", "J_meV": -1.3}, {"pair": "Fe–Fe", "distance_Å": 6.83, "neighbours": 4, "spins": "opposed", "J_meV": 0.1}, {"pair": "Fe–Fe", "distance_Å": 7.57, "neighbours": 4, "spins": "opposed", "J_meV": 1.8}, {"pair": "Fe–Fe", "distance_Å": 7.57, "neighbours": 8, "spins": "parallel", "J_meV": 0.4}, {"pair": "Fe–Fe", "distance_Å": 9.46, "neighbours": 4, "spins": "parallel", "J_meV": -1.3}, {"pair": "Fe–Fe", "distance_Å": 9.46, "neighbours": 8, "spins": "opposed", "J_meV": 0.0}, {"pair": "Fe–Fe", "distance_Å": 9.83, "neighbours": 2, "spins": "opposed", "J_meV": 1.0}, {"pair": "Fe–Fe", "distance_Å": 13.11, "neighbours": 2, "spins": "parallel", "J_meV": 3.4}]}, "structure": {"cell": {"a": 6.826, "c": 3.277}, "sites": [["Ti", "3f", 0.4147, 0, 0], ["Ti", "3g", 0.7467, 0, 0.5], ["Fe", "1a", 0, 0, 0], ["P", "2d", "1/3", "2/3", 0.5]], "relaxed_in": "r²SCAN", "starting_structure": "a calculated one from the Alexandria database"}, "ground_state": {"method": "r²SCAN", "program": "dft", "energy_above_hull_meV_per_atom": 84, "magnetic_order": "antiferromagnetic", "kind_of_order_is_decided_in_this_method": false}, "notes_on_the_results": {"notes": ["With all its spins parallel, the crystal lies 2.4 meV per spin above this order in r²SCAN, which is far more than in the model. So its spins don't follow the model, and none of these values can be relied on.", "In this calculation it is a metal. The moment on Ti1 (0.39 μB) counts as induced, and not as a spin.", "All of one atom's couplings add up to: Fe −5.31 meV. In such a sum each counts as positive where it favours this order. The model fades them out between 7 and 14 Å, and each sum is of the faded ones, though the chief couplings are given whole. Couplings that aren't listed change these sums markedly. Pairs that the crystal's symmetry relates have different couplings in this order, which no Heisenberg model on a rigid lattice would give. The couplings are therefore averaged, and then add up to: Fe +13.1 meV. In the model, parallel spins lie 14 meV per spin below this order, with the structure held.", "Cooled in UppASD, the model ends in another collinear order, 14 meV per spin below this order. That gain is 68.3% of the cooled state's energy. In that state the Fe–Fe pairs at 3.28 Å that are opposed in this order have a mean cosine of +1.00, and the Fe–Fe pairs at 7.57 Å that are opposed in this order have a mean cosine of +1.00. That is for the averaged couplings. With those that were calculated, a small turn lowers this order's energy markedly, so a canted state or another order may lie lower.", "In a classical Monte Carlo (UppASD) the cooled state orders at 96 K, against 161 K in mean field. Since that state isn't the collinear order that was calculated, neither of its temperatures is given as a value. Couplings from small turns may not hold so far from the calculated order, so they suggest only that turning some spins would lower it. Moments this small change their size as they turn, which the model leaves out, so the temperatures may be wrong by a factor of two or more.", "The remaining notes are on the crystal's structure and ground state.", "The magnetic order is undecided, since the lowest states are too close to rank with confidence."]}, "run_times": {"this_property": ["r²SCAN single point (18 atoms, 72 k-points, spin-polarised, light settings): 52 s on 4 vCPUs (Intel Xeon).", "r²SCAN single point with exchange couplings (18 atoms, 384 k-points, spin-polarised): 82 min on 16 vCPUs (Intel Xeon).", "UppASD, classical Heisenberg Monte Carlo temperature scan with the model's ground state (2 spins and 86 couplings per cell, supercells of some thousands of spins): 50 s on 16 vCPUs (AMD EPYC).", "Together these used 22 vCPU-hours."]}}